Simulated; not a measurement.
{"formula": "YIrAl4Ge2", "space_group": "R-3m", "property": "Mössbauer parameters", "of": {"nucleus": "193Ir"}, "method": {"name": "r²SCAN", "program": "dft", "known_error": "These runs use's own PAW data, which differ from the ground state's."}, "notes": ["Spin–orbit coupling is left out, which can move the gradients at and beside Ir. In our tests it moved some heavy elements' by next to nothing, and Bi's in Bi₂Se₃ by over half."], "structure": {"cell": {"a": 4.11, "c": 31.561}, "sites": [["Y", "3a", 0, 0, 0], ["Ir", "3b", 0, 0, 0.5], ["Al", "6c", 0, 0, 0.1926], ["Al", "6c", 0, 0, 0.4203], ["Ge", "6c", 0, 0, 0.278]], "relaxed_in": "r²SCAN", "starting_structure": "a guess, made by putting other elements into another crystal's structure, and relaxing or resizing it with learned potentials"}, "values": {"sites": {"Ir": {"isomer_shift_mm_per_s": 1.41, "quadrupole_splitting_mm_per_s": -3.94, "Vzz_1e21_V_per_m2": -25.6, "asymmetry": 0, "Vzz_axis": "along c (towards a neighbouring Al)"}}}, "ground_state": {"method": "r²SCAN", "program": "dft", "energy_above_hull_meV_per_atom": 0, "magnetic_order": "none"}, "notes_on_the_results": {"notes": ["The parameters are for atoms at rest. Velocities are for the γ ray of 73 keV. The splitting has the sign of eQVzz, for the ground level's tabulated quadrupole moment Q of +751 mb (Stone, IAEA, INDC(NDS)-0833, 2021).", "By Löwdin's projections in the DFT code, Ir's d orbitals hold 8.32 electrons, and dxy + dx²−y² − (dxz + dyz)/2 − dz² is +0.02, with z along the axis of Vzz. These counts move charge from anions to cations, so they compare only between sites with like neighbours, and to about 0.03 electron. A positive imbalance makes Vzz more positive, but uneven p orbitals, which aren't counted, often outweigh it.", "The isomer shift is against Ir metal, from the density at the nucleus by a straight line that is fitted to the measured shifts of 7 sites. So few sites make the known error itself unsure, and five of them are complex ions, which we calculated in salts of our own choice."]}, "run_times": {"this_property": ["r²SCAN single point with electric field gradients (8 atoms, 2,646 k-points): 89 s on 4 vCPUs (Intel Xeon).", "r²SCAN single point with electric field gradients on a coarser k-mesh as a check (8 atoms, 1,250 k-points): 22 s on 4 vCPUs (Intel Xeon).", "r²SCAN single point (8 atoms, 722 k-points): 14 s on 4 vCPUs (AMD EPYC).", "Together these used 8.3 vCPU-minutes."]}}